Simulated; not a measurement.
{"formula": "CaPtV2O8", "space_group": "P-3m1", "property": "electric field gradients and quadrupole couplings", "method": {"name": "r²SCAN", "program": "dft", "known_error": "In our tests on 74 crystals, 83 quadrupole couplings of various elements lay typically 10% from the measured ones, and within 25% four times in five, though small ones can be far off."}, "notes": ["The gradients are for atoms at rest. Vzz is the tensor's principal value of largest size. A coupling is the size of eQVzz/h, for the isotope's tabulated quadrupole moment Q (Stone, IAEA, INDC(NDS)-0833, 2021). A site's number counts its element's sites in the structure's order.", "Spin–orbit coupling is left out, which can move the gradients at and beside Pt. In our tests it moved some heavy elements' by next to nothing, and Bi's in Bi₂Se₃ by over half.", "The remaining notes are on the crystal's structure and ground state.", "In our tests on thirteen oxides of pentavalent V, the gap in r²SCAN was from 13% narrower than the measured one to 30% wider, and more often wider."], "structure": {"cell": {"a": 5.512, "c": 6.39}, "sites": [["Ca", "1a", 0, 0, 0], ["Pt", "1b", 0, 0, 0.5], ["V", "2d", "1/3", "2/3", 0.2293], ["O", "2d", "1/3", "2/3", 0.9758], ["O", "6i", 0.1576, 0.8424, 0.3009]], "relaxed_in": "r²SCAN", "starting_structure": "a calculated one from the Alexandria database"}, "values": {"sites": {"Ca": {"Vzz_1e21_V_per_m2": -5.11, "asymmetry": 0.0, "isotope": "43Ca", "quadrupole_coupling_size_MHz": 5.04, "highest_NQR_line_MHz": 1.08}, "Pt": {"Vzz_1e21_V_per_m2": null}, "V": {"Vzz_1e21_V_per_m2": 0.65, "asymmetry": 0.0, "Vzz_axis": "along c (towards a neighbouring O)", "isotope": "51V", "quadrupole_coupling_size_MHz": 0.821, "highest_NQR_line_MHz": 0.176}, "O1": {"Vzz_1e21_V_per_m2": 0.98, "asymmetry": 0.0, "isotope": "17O", "quadrupole_coupling_size_MHz": 0.607, "highest_NQR_line_MHz": 0.182}, "O2": {"Vzz_1e21_V_per_m2": 10.9, "asymmetry": 0.08, "isotope": "17O", "quadrupole_coupling_size_MHz": 6.78, "highest_NQR_line_MHz": 2.03}}}, "ground_state": {"method": "r²SCAN", "program": "dft", "energy_above_hull_meV_per_atom": 82, "magnetic_order": "none"}, "notes_on_the_results": {"notes": ["In 10²¹ V/m², Vzz comes out as −2.84 (asymmetry 0.00) at Pt. That isn't given as a value, since it's what is left of large parts that cancel, on which our codes have disagreed.", "By Löwdin's projections, V's d orbitals hold 3.29 electrons, and dxy + dx²−y² − (dxz + dyz)/2 − dz² is −0.15, with z along the axis of Vzz. These counts move charge from anions to cations, so they compare only between sites with like neighbours, and to about 0.03 electron. A positive imbalance makes Vzz more positive, but uneven p orbitals, which aren't counted, often outweigh it."]}, "run_times": {"this_property": ["r²SCAN single point with electric field gradients (12 atoms, 288 k-points): 12 s on 4 vCPUs (AMD EPYC).", "r²SCAN single point (12 atoms, 288 k-points): 15 s on 4 vCPUs (AMD EPYC).", "Together these used 1.8 vCPU-minutes."]}}